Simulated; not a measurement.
{"formula": "Mg3Ga12Sn", "space_group": "P4/mmm", "property": "Mössbauer parameters", "of": {"nucleus": "119Sn"}, "method": {"name": "r²SCAN", "program": "dft", "known_error": "In our tests its isomer shifts missed 27 measured ones by 0.12 mm/s on average, and its splittings were typically a quarter off, and too large for tin(II)."}, "notes": ["The parameters are for atoms at rest. Velocities are for the γ ray of 23.87 keV. The splitting has the sign of eQVzz, for the excited level's tabulated quadrupole moment Q of −132 mb (Stone, IAEA, INDC(NDS)-0833, 2021).", "The isomer shift is against CaSnO₃ or SnO₂, from the density at the nucleus by a straight line that is fitted to the measured shifts of 27 sites. How well it ranks similar crystals hasn't been tested.", "Spin–orbit coupling is left out, which can move the gradients at and beside Sn. In our tests it moved some heavy elements' by next to nothing, and Bi's in Bi₂Se₃ by over half.", "The remaining notes are on the crystal's structure and ground state.", "r²SCAN puts grey tin, the reference for Sn, about 0.1 eV per atom too far below white tin, the metal (against the real difference in Mehl et al., arXiv:2010.07168). So a metal's formation energy can be about 0.1 eV too high for each Sn atom, as our fit to measured intermetallics also finds, with a wide scatter. That changes its energy above the hull only where elemental Sn is a competing phase."], "values": {"sites": {"Sn": {"isomer_shift_mm_per_s": 2.69, "quadrupole_splitting_mm_per_s": -0.77, "Vzz_1e21_V_per_m2": 9.35, "asymmetry": 0, "Vzz_axis": "along c"}}}, "structure": {"cell": {"a": 4.09, "c": 17.73}, "sites": [["Mg", "1a", 0, 0, 0], ["Mg", "2g", 0, 0, 0.2386], ["Ga", "1c", 0.5, 0.5, 0], ["Ga", "1d", 0.5, 0.5, 0.5], ["Ga", "2h", 0.5, 0.5, 0.2361], ["Ga", "4i", 0, 0.5, 0.1188], ["Ga", "4i", 0, 0.5, 0.3599], ["Sn", "1b", 0, 0, 0.5]], "relaxed_in": "r²SCAN", "starting_structure": "a calculated one from the Alexandria database"}, "ground_state": {"method": "r²SCAN", "program": "dft", "energy_above_hull_meV_per_atom": 116, "magnetic_order": "none"}, "notes_on_the_results": {"notes": ["By Löwdin's projections, Sn's valence shell holds 1.45 s and 2.18 p electrons, of which the p orbital along the axis of Vzz holds 0.66 electrons, and the two across it 0.76 each on average. These counts move charge from anions to cations, so they compare only between sites with like neighbours, and to about 0.03 electron. In our tests an imbalance of under 0.2 electron followed the gradient poorly. In a few test crystals an s electron was worth about +3.6 mm/s of shift, and a p electron −0.4."]}, "run_times": {"this_property": ["r²SCAN single point with electric field gradients (16 atoms, 676 k-points): 8 s on 16 vCPUs (AMD EPYC).", "r²SCAN single point with electric field gradients (16 atoms, 288 k-points): 20 s on 4 vCPUs (AMD EPYC).", "r²SCAN single point (16 atoms, 288 k-points): 27 s on 4 vCPUs (AMD EPYC).", "Together these used 5.3 vCPU-minutes."]}}